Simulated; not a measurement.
{"formula": "BiMg2O2(PO4)", "space_group": "Cmcm", "property": "electric field gradients and quadrupole couplings", "method": {"name": "r²SCAN", "program": "dft", "known_error": "In our tests on 74 crystals, 83 quadrupole couplings of various elements lay typically 10% from the measured ones, and within 25% four times in five, though small ones can be far off."}, "notes": ["The gradients are for atoms at rest. Vzz is the tensor's principal value of largest size. A coupling is the size of eQVzz/h, for the isotope's tabulated quadrupole moment Q (Stone, IAEA, INDC(NDS)-0833, 2021, and for Bi arXiv:2503.19488). A site's number counts its element's sites in the structure's order. The gradients are calculated with harder PAW data than usual, which can change the gradients at elements other than Bi by about a tenth.", "Spin–orbit coupling is left out, which can move the gradients at and beside Bi. In our tests it moved some heavy elements' by next to nothing, and Bi's in Bi₂Se₃ by over half.", "The remaining notes are on the crystal's structure and ground state.", "With spin–orbit coupling a gap in r²SCAN is usually too narrow, so it needn't be nearer the real one than the gap without."], "caution": "Some of these results are doubtful; see the notes after them.", "values": {"sites": {"Bi": {"Vzz_1e21_V_per_m2": -42.4, "asymmetry": 0.15, "Vzz_axis": "along b", "isotope": "209Bi", "quadrupole_coupling_size_MHz": 433, "highest_NQR_line_MHz": 72.0}, "Mg": {"Vzz_1e21_V_per_m2": 1.33, "asymmetry": 0.43, "isotope": "25Mg", "quadrupole_coupling_size_MHz": 6.39, "highest_NQR_line_MHz": 1.85}, "P": {"Vzz_1e21_V_per_m2": -1.05, "asymmetry": 0.25}, "O1": {"Vzz_1e21_V_per_m2": 4.94, "asymmetry": 0.98, "isotope": "17O", "quadrupole_coupling_size_MHz": 3.06, "highest_NQR_line_MHz": 0.812}, "O2": {"Vzz_1e21_V_per_m2": 9.23, "asymmetry": 0.14, "isotope": "17O", "quadrupole_coupling_size_MHz": 5.72, "highest_NQR_line_MHz": 1.71}, "O3": {"Vzz_1e21_V_per_m2": 8.63, "asymmetry": 0.19, "isotope": "17O", "quadrupole_coupling_size_MHz": 5.34, "highest_NQR_line_MHz": 1.59}}}, "structure": {"cell": {"a": 7.802, "b": 11.938, "c": 5.285}, "sites": [["Bi", "4c", 0, 0.0969, 0.25], ["Mg", "8g", 0.1954, 0.4037, 0.25], ["P", "4c", 0, 0.698, 0.25], ["O", "8e", 0.1712, 0, 0], ["O", "8f", 0, 0.3764, 0.5079], ["O", "8g", 0.1622, 0.7691, 0.25]], "relaxed_in": "r²SCAN", "starting_structure": "a calculated one from the Materials Project"}, "ground_state": {"method": "r²SCAN", "program": "dft", "energy_above_hull_meV_per_atom": 0, "magnetic_order": "none"}, "notes_on_the_results": {"notes": ["By Löwdin's projections, Bi's p orbital along the axis of Vzz holds 0.71 electrons, and the two across it 0.52 each on average. These counts move charge from anions to cations, so they compare only between sites with like neighbours, and to about 0.03 electron. So small an imbalance says little about the gradient.", "Where the asymmetry is near 1, Vzz's sign and axis say little.", "The remaining notes are on the crystal's structure and ground state.", "Without spin–orbit coupling, a wide gap in r²SCAN of an oxide of Bi is typically within about 10% of the measured edge of absorption."]}, "run_times": {"this_property": ["r²SCAN single point with electric field gradients (20 atoms, 192 k-points, 800 eV cutoff): 62 s on 4 vCPUs (AMD EPYC).", "r²SCAN single point (20 atoms, 192 k-points): 40 s on 4 vCPUs (AMD EPYC).", "Together these used 6.8 vCPU-minutes."]}}